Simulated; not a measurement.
{"formula": "SiO2", "space_group": "C2/c", "property": "electric field gradients and quadrupole couplings", "method": {"name": "r²SCAN", "program": "dft", "known_error": "In our tests on 74 crystals, 83 quadrupole couplings of various elements lay typically 10% from the measured ones, and within 25% four times in five, though small ones can be far off."}, "notes": ["The gradients are for atoms at rest. Vzz is the tensor's principal value of largest size. A coupling is the size of eQVzz/h, for the isotope's tabulated quadrupole moment Q (Stone, IAEA, INDC(NDS)-0833, 2021). A site's number counts its element's sites in the structure's order.", "The remaining notes are on the crystal's structure and ground state.", "The measured crystal that matches it was made under high pressure, and may be only metastable at normal pressure.", "A real form can lie above another if it is made at high pressure or temperature. DFT can also misrank two forms, as r²SCAN puts rutile above anatase, and hcp Co above bcc.", "The gap in r²SCAN is typically 20 to 30% too narrow, by our tests."], "caution": "The crystal's structure or ground state is in some doubt; see the notes after the results.", "structure": {"cell": {"a": 7.148, "b": 12.396, "c": 7.134, "beta": 119.56}, "sites": [["Si", "8f", 0.1822, 0.1415, 0.0725], ["Si", "8f", 0.216, 0.4081, 0.4588], ["O", "4c", 0.25, 0.25, 0], ["O", "4e", 0, 0.3659, 0.25], ["O", "8f", 0.0759, 0.1261, 0.5606], ["O", "8f", 0.209, 0.4617, 0.977], ["O", "8f", 0.2343, 0.3536, 0.6721]], "relaxed_in": "r²SCAN", "starting_structure": "a measured one from the Crystallography Open Database"}, "values": {"sites": {"Si1": {"Vzz_1e21_V_per_m2": -0.67, "asymmetry": 0.49}, "Si2": {"Vzz_1e21_V_per_m2": -0.95, "asymmetry": 0.68}, "O1": {"Vzz_1e21_V_per_m2": 10.7, "asymmetry": 0.05, "Vzz_axis": "towards a neighbouring Si", "isotope": "17O", "quadrupole_coupling_size_MHz": 6.6, "highest_NQR_line_MHz": 1.98}, "O2": {"Vzz_1e21_V_per_m2": 9.44, "asymmetry": 0.19, "Vzz_axis": "at 19° to its shortest bond (to Si)", "isotope": "17O", "quadrupole_coupling_size_MHz": 5.85, "highest_NQR_line_MHz": 1.74}, "O3": {"Vzz_1e21_V_per_m2": 9.36, "asymmetry": 0.18, "Vzz_axis": "at 18° to its shortest bond (to Si)", "isotope": "17O", "quadrupole_coupling_size_MHz": 5.79, "highest_NQR_line_MHz": 1.73}, "O4": {"Vzz_1e21_V_per_m2": 8.89, "asymmetry": 0.3, "Vzz_axis": "at 21° to its shortest bond (to Si)", "isotope": "17O", "quadrupole_coupling_size_MHz": 5.51, "highest_NQR_line_MHz": 1.62}, "O5": {"Vzz_1e21_V_per_m2": 9.61, "asymmetry": 0.17, "Vzz_axis": "at 15° to its shortest bond (to Si)", "isotope": "17O", "quadrupole_coupling_size_MHz": 5.95, "highest_NQR_line_MHz": 1.77}}}, "ground_state": {"method": "r²SCAN", "program": "dft", "energy_above_hull_meV_per_atom": 14, "magnetic_order": "none"}, "notes_on_the_results": {"notes": ["By Löwdin's projections, O1's p orbital along the axis of Vzz holds 1.59 electrons, and the two across it 1.83 each on average; O2's p orbital along the axis of Vzz holds 1.59 electrons, and the two across it 1.81 each on average; O5's p orbital along the axis of Vzz holds 1.59 electrons, and the two across it 1.82 each on average. These counts move charge from anions to cations, so they compare only between sites with like neighbours, and to about 0.03 electron. In our tests such counts followed large changes of a gradient, but not always those of about 10%.", "The remaining notes are on the crystal's structure and ground state.", "The crystal lies 14 meV per atom above another structure of this formula, a measured one (COD 9005017) in space group P3_221."]}, "run_times": {"this_property": ["r²SCAN single point with electric field gradients (24 atoms, 135 k-points): 3 s on 16 vCPUs (AMD EPYC).", "r²SCAN single point (24 atoms, 135 k-points): 11 s on 16 vCPUs (AMD EPYC).", "Together these used 3.7 vCPU-minutes."]}}